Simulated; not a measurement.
{"formula": "Bi2Se3", "space_group": "R-3m", "property": "a dopant's or impurity's charge states, levels and formation energy", "of": {"defect": "Mg on Bi's site"}, "series": ["Guests on Bi's site in Bi2Se3 (R-3m)", "Mg on Bi's site in different crystals"], "results": {"r²SCAN+rVV10": {"method": {"name": "r²SCAN+rVV10 supercell at one k-point, searched from several starting structures in PBEsol, corrected for its size, and set against HSE06's band edges, with the energies of the states that are stable or nearly so from a larger supercell of 95 atoms at four k-points", "program": "VASP 6.6.1 for the supercells and the alignment of the band edges, and our DFT code for the host's permittivities, gap in HSE06 and competing phases, with our own scripts for the search, the relaxations and the size correction", "known_error": "As it's run here, 23 levels of single acceptors were 0.20 eV from measured ones on average, or 48% of their mean depth, and mostly too deep. It gave no value for 1 more, which may be the harder ones. For impurities of all sorts it missed our pass mark in Ge, since it lacked over a fifth of the levels and it often mistook the change from one guest to another: 29 levels were 24% of the gap off on average, and mostly too high. The tests of the method as it's run here weren't blind: the calculation, and our rules for which values count, were refined after results on those cases had been seen, though nothing was fitted to them. With earlier builds and no larger supercell, a blind test missed our pass mark on 15 acceptors, whose depths were 0.20 eV from measured ones on average (75% of the mean depth), and mostly too large. Formation energies were checked only for 8 interstitial 3d metals in Si, and were 0.43 eV (16%) from measured ones on average, and mostly too low.", "formation_energies": "They are VASP's, all shifted by under 0.01 eV, which is our DFT code's difference from it on single points at a charge of −1, each with its own elements. That is because VASP's PAW files here are lighter."}, "values": {"host_band_gap_in_HSE06_eV": 0.81, "stable_charges": [0, -1], "transition_levels": [{"charges": "0/-1", "rests_on": "a hydrogen-like model with r²SCAN's band mass", "above_valence_band_eV": 0.0, "below_conduction_band_eV": 0.81, "kind": "shallow acceptor"}], "formation_energy_with_fermi_level_at_valence_band_top_eV": {"+1": 1.15, "0": 0.73, "-1": 0.74}, "formation_energy_with_fermi_level_in_mid_gap_eV": 0.33, "growth_for_these_energies": {"favours_the_defect": "most", "chemical_potentials_from_elements_at_0_K_eV": {"Mg": -2.88, "Bi": -0.99}, "in_equilibrium_with": ["solid MgSe₂ from the Materials Project", "solid MgSe from the Materials Project"]}}, "bader_charges": {"method": "Bader's partition of r²SCAN+rVV10's density in our DFT code, on VASP's structures and spins, in units of e. They are usually much smaller than formal charges.", "by_the_cell's_charge": {"−1": {"guest": 1.67, "atom_that_it_replaces": 1.11, "nearest_neighbours": [{"element": "Se", "count": 6, "mean_charge": -0.94, "in_the_perfect_crystal": -0.78}]}}}, "second_code": {"method": "Our DFT code repeated the stable states in r²SCAN+rVV10 as single points on VASP's structures and spins, with its own PAW files and its own energies of the elements. It then searched each for a lower electronic state, with the spin free and the atoms held. The structures, the band edges, any change in a larger supercell and any hydrogen-like estimate are taken from the first calculation, so those aren't checked.", "formation_energy_from_the_elements_in_mid_gap": {"VASP_eV": -1.55, "dft_eV": -1.55, "difference_as_percent": -0.3}, "search_by_charge": {"−1": "It found no state more than 0.05 eV lower."}}}, "HSE06": {"method": {"name": "HSE06 supercell at one k-point, with the atoms relaxed from where r²SCAN+rVV10 left them after a search in PBEsol, and corrected for its size, with r²SCAN+rVV10's changes of energy in a larger supercell of 95 atoms at four k-points", "program": "Our DFT code, after the semilocal runs in VASP 6.6.1, with our own scripts for the search, the relaxations and the size correction", "known_error": "As it's run here, 22 levels of single acceptors were 0.12 eV from measured ones on average, or 29% of their mean depth. It gave no value for 2 more, which may be the harder ones. For impurities of all sorts it missed our pass mark in Ge, since it lacked over a fifth of the levels and it often mistook the change from one guest to another: 30 levels were 24% of the gap off on average, and mostly too high. The tests of the method as it's run here weren't blind: the calculation, and our rules for which values count, were refined after results on those cases had been seen, though nothing was fitted to them."}, "values": {"host_band_gap_eV": 0.84, "stable_charges": [0, -1], "transition_levels": [{"charges": "0/-1", "rests_on": "a hydrogen-like model with r²SCAN's band mass", "above_valence_band_eV": 0.0, "below_conduction_band_eV": 0.84, "kind": "shallow acceptor"}]}}, "DD-RSH-CAM": {"method": {"name": "DD-RSH-CAM supercell at one k-point, with the atoms relaxed from where r²SCAN+rVV10 left them after a search in PBEsol, and corrected for its size, with r²SCAN+rVV10's changes of energy in a larger supercell of 95 atoms at four k-points", "program": "Our DFT code, after the semilocal runs in VASP 6.6.1, with our own scripts for the search, the relaxations and the size correction", "known_error": "As it's run here, 20 levels of single acceptors were 0.53 eV from measured ones on average, or 122% of their mean depth, and mostly too deep. We count that as a miss. It gave no value for 4 more, which may be the harder ones. For impurities of all sorts it missed our pass mark in Ge, since it lacked over a fifth of the levels and it often mistook the change from one guest to another: 30 levels were 23% of the gap off on average, and mostly too high. The tests of the method as it's run here weren't blind: the calculation, and our rules for which values count, were refined after results on those cases had been seen, though nothing was fitted to them."}, "values": {"host_band_gap_eV": 0.75, "stable_charges": [0, -1], "transition_levels": [{"charges": "0/-1", "rests_on": "a hydrogen-like model with r²SCAN's band mass", "above_valence_band_eV": 0.0, "below_conduction_band_eV": 0.75, "kind": "shallow acceptor"}]}}}, "agreement": "The functionals r²SCAN+rVV10, HSE06 and DD-RSH-CAM agree that this defect can turn negative (an acceptor level), and that it is stable at a charge of 0 and −1. A level counts here however deep it is, and needn't dope the crystal. The one level that can be compared is (0/−1): r²SCAN+rVV10, HSE06 and DD-RSH-CAM make it shallow by the same hydrogen-like model, and differ by under 1% of the gap. These results aren't independent: the hybrids start from r²SCAN+rVV10's structures and spins, or from each other's, and try no other charge, and r²SCAN+rVV10 takes HSE06's band edges.", "formation_energy_from_the_elements_in_mid_gap": {"about": "The guest comes from its element at 0 K, and any atom that it replaces returns to its own, so no compound limits their chemical potentials. The Fermi level is in the middle of HSE06's gap, and each method has its own lowest charge there. The elements have r²SCAN's structures and magnetic orders in each method, but for weak moments and moves worth under 0.05 eV, and any change that r²SCAN found in a larger supercell is added in each. Unless it's noted otherwise, the r²SCAN and rev-vdW-DF2 values are VASP's, shifted by our DFT code's difference from it on single points in r²SCAN. The HSE06 value comes from the same code and supercells as its levels, with no dispersion forces. The rev-vdW-DF2 value comes from single points in VASP on r²SCAN's structures and spins, at each charge within 0.5 eV of the lowest in r²SCAN. HSE06's and rev-vdW-DF2's formation energies haven't been checked against measurements.", "r²SCAN+rVV10": {"program": "VASP, shifted towards our DFT code", "charge": -1, "energy_eV": -1.55}, "HSE06": {"program": "our DFT code", "charge": -1, "energy_eV": -1.59, "by_charge_with_fermi_level_at_valence_band_top_eV": {"−1": -1.17}}, "rev-vdW-DF2": {"program": "VASP, shifted towards our DFT code", "charge": -1, "energy_eV": -1.34}, "agreement": {"on_the_sign": "they agree", "spread_eV": 0.25, "spread_as_percent_of_the_mean_size": 17}}, "explaining_quantities": {"about": "These are for the first supercell, and the charges that came out stable, except those whose energy is only an estimate. Each functional relaxes from the last one's structure, and stops once it's predicted to gain under 8 meV more (16 in r²SCAN, after its first step), so distances may be a few hundredths of an Å off its own minimum, or still the last one's. One k-point can split bonds that should be equal, by as much as 6% for a soft centre in a narrow gap, and so a splitting of that size doesn't show a real distortion. A guest's move off its site may be false too. Orbitals are Kohn–Sham ones at the supercell's one k-point, which misses the band edges, and count from that functional's own valence-band top with no correction for the cell's charge, so they aren't transition levels. The nearest atoms needn't all be bonded.", "host_band_edges_on_r²SCAN+rVV10's_structure_with_the_mean_potentials_aligned": {"r²SCAN+rVV10": {"valence_band_top_eV": 0.0, "conduction_band_bottom_eV": 0.59}, "HSE06": {"valence_band_top_eV": -0.17, "conduction_band_bottom_eV": 0.64}}, "host_static_permittivity_in_r²SCAN_principal_values": [14.5, 81.7, 81.7], "r²SCAN+rVV10": {"moments_and_shares": "within VASP's atomic spheres", "nearest_atoms_of_the_replaced_atom_Å": {"Se": [2.84, 2.85, 2.86, 3.07, 3.07, 3.07]}, "by_charge": {"-1": {"nearest_atoms_Å": {"Se": [2.71, 2.72, 2.72, 2.88, 2.9, 2.93]}, "guest_off_its_site_Å": 0.1, "largest_move_of_a_host_atom_Å": 0.2, "the_cell's_moment_μB": 0, "highest_filled_orbital": {"eV": -0.31, "percent_on_the_guest": 0}, "lowest_empty_orbital": {"eV": 1.16, "percent_on_the_guest": 0}}}}, "HSE06": {"moments_and_shares": "Hirshfeld's and Voronoi's, in our DFT code", "nearest_atoms_of_the_replaced_atom_Å": {"Se": [2.84, 2.84, 2.85, 3.06, 3.06, 3.07]}, "by_charge": {"-1": {"nearest_atoms_Å": {"Se": [2.71, 2.72, 2.72, 2.87, 2.9, 2.91]}, "guest_off_its_site_Å": 0.12, "largest_move_of_a_host_atom_Å": 0.2, "the_cell's_moment_μB": 0, "highest_filled_orbital": {"eV": -0.32, "percent_on_the_guest": 0}, "lowest_empty_orbital": {"eV": 1.41, "percent_on_the_guest": 1}}}}, "DD-RSH-CAM": {"moments_and_shares": "Hirshfeld's and Voronoi's, in our DFT code", "nearest_atoms_of_the_replaced_atom_Å": {"Se": [2.84, 2.84, 2.85, 3.07, 3.07, 3.07]}, "by_charge": {"-1": {"nearest_atoms_Å": {"Se": [2.71, 2.71, 2.72, 2.87, 2.9, 2.91]}, "guest_off_its_site_Å": 0.12, "largest_move_of_a_host_atom_Å": 0.21, "the_cell's_moment_μB": 0, "highest_filled_orbital": {"eV": -0.35, "percent_on_the_guest": 0}, "lowest_empty_orbital": {"eV": 1.31, "percent_on_the_guest": 1}}}}}, "structure": {"host": {"relaxed_in": "r²SCAN+rVV10", "relaxed_by": "our DFT code", "cell": {"a": 4.145, "c": 29.28}, "sites": [["Bi", "6c", 0, 0, 0.3994], ["Se", "3a", 0, 0, 0], ["Se", "6c", 0, 0, 0.2143]], "starting_structure": "a measured one from the Crystallography Open Database"}, "defect_in_r²SCAN+rVV10": {"supercell_vectors_Å": [[-10.362, 3.589, 0.0], [-4.145, -4.786, -9.76], [-6.217, -5.982, 9.76]], "the_16_nearest_atoms_from_the_guest_by_charge_Å": {"-1": [["Se", -1.94, -1.13, 1.52], ["Se", -0.01, 2.25, 1.52], ["Se", 1.95, -1.13, 1.51], ["Se", 1.97, 1.13, -1.78], ["Se", -1.99, 1.14, -1.78], ["Se", -0.01, -2.32, -1.8], ["Bi", 2.02, 3.53, 0.1], ["Bi", -2.05, 3.53, 0.11], ["Bi", 4.09, -0.04, 0.11], ["Bi", -4.09, -0.03, 0.12], ["Bi", -2.06, -3.54, 0.11], ["Bi", 2.06, -3.54, 0.11], ["Bi", 2.06, -1.21, -3.73], ["Bi", 0.0, 2.38, -3.76], ["Bi", -2.08, -1.21, -3.75], ["Se", 2.06, 1.18, 4.45]]}}}, "notes": {"on all the methods": ["Charges from +1 to −1 were calculated, in a supercell of 50 atoms whose images lie 11.0 Å apart. There, at one mean-value k-point, away from Γ, VASP relaxed 35 defect structures with PBEsol, and then, with r²SCAN+rVV10, the best at each charge that the defect held. A relaxation stops, often at its first step in the second functional, once it is predicted to gain under 4 meV more in the first or 8 meV in the second (16 after its first step), and that gain is counted. One that runs out of steps may have up to 50 meV left. The size correction (after Kumagai and Oba) uses a static permittivity of 15 to 82 by axis. Of the structures in PBEsol, 16 began from random distortions, at charges of +1 and −1, and ten of these came to no usable end. Where PBEsol left other forms near the best there, the lowest few were relaxed in r²SCAN+rVV10 too. Last, one in PBEsol began from the best structure of a nearby charge. That stage, with its finds carried to nearby charges, lowered the first supercell's own state by 0.24 eV at +1.", "Only the nearest neighbours are listed, so longer bonds may be left out.", "Every value leaves out spin–orbit coupling, which in r²SCAN+rVV10 narrows the host's gap by 0.55 eV (91%).", "The host was relaxed with its symmetry kept. On a coarser k-mesh that both codes took, VASP's gap with the supercell's PAW files differs from our DFT code's in HSE06 by +0.001 eV (+0.1%), and in DD-RSH-CAM by +0.022 eV (+3.0%).", "DD-RSH-CAM's share of exact exchange comes from the electronic permittivity in r²SCAN, and wasn't made self-consistent. Fitted to the screening in the random-phase approximation on r²SCAN's bands, its inverse range is 1.19 Å⁻¹.", "Spin–orbit coupling closes the host's gap in r²SCAN, or nearly does, and may invert its bands, so that gap's change may understate how far the edges move.", "The search can still miss a lower structure. In 91 settled defects of a random sample, twelve further random starting structures at each charge that they held lowered the least energy at some Fermi level by over 0.1 eV in 11, in r²SCAN's first supercell. The median of those falls was 0.4 eV (17% of the gap), and the largest 1.9 eV. Counting unstable charges too, 27 of 424 states fell by over 0.1 eV. This record's values include no such further random structures.", "At a charge of +1, the stage with random starts replaced the search's earlier state, for a gain of under 0.5 eV. That earlier state didn't go on to any larger supercell or hybrid, where it could be the lower. ", "To scale any error here, 0.1 eV is 12% of this crystal's gap in HSE06. The tests and other runs of ours that the methods' notes cite mostly used earlier builds of the programs."], "on r²SCAN+rVV10": ["Aligned by the mean electrostatic potential, HSE06's valence-band top lies 0.17 eV below r²SCAN+rVV10's, and its conduction-band bottom 0.05 eV above r²SCAN+rVV10's, whose gap is 0.59 eV with the supercell's settings. Unless it is said below, a deep level stays put while those edges move, so its depth changes by that edge's shift.", "With r²SCAN+rVV10, VASP also relaxed the states that are stable or nearly so in a larger supercell, of 95 atoms whose images lie 14.3 Å apart, and corrected them likewise. That changed their energies by +0.31 eV at +1 and +0.07 eV at −1. In that cell they and the perfect crystal were last relaxed with four k-points in place of one, which by itself changed their energies by up to 0.11 eV. The results include those changes, while the structures are the first cell's. Any other charge takes the change of the nearest one that was repeated. Counting from the valence-band top, the first cell alone gave (0/−1) shallow, under 0.01 eV from the valence-band top by a hydrogen-like model.", "The level (0/−1) is shallow: no deeper state of its hole was found by a search that began in PBEsol, and a hydrogen-like model with a calculated band mass of 0.32 free-electron masses binds it by under 0.01 eV. No positive state was found to be stable in the gap (though the crossing (+1/−1) lies only 0.21 eV inside the valence band).", "At a charge of −1, it has 6 Se at 2.71 to 2.93 Å, where Bi had 6 Se at 2.85 to 3.08 Å.", "At a charge of +1 it or the atoms near it can rearrange, but the best such structure that was found misses being stable by 0.42 eV where it comes nearest: it has 5 Se at 2.62 to 2.84 Å, where Bi had 6 Se at 2.85 to 3.08 Å (of which 1 Se is now 4.12 Å away), and lies 0.5 Å off the site, and one Se atom has moved 0.8 Å away from the defect's site, and two Se have formed a bond of 2.38 Å.", "With the Fermi level less than 0.07 eV below the conduction-band bottom its energy is below zero, so it would form until it had pushed the Fermi level back.", "The chemical potentials rest on energies at 0 K in r²SCAN+rVV10, by our DFT code, of the elements, the host and any competing phases, each relaxed within its symmetry and searched for lower magnetic states in small cells. Those phases were picked from lists of known and predicted crystals by earlier calculations and learned potentials' estimates, so one may have been missed. Unmeasured cells that seem to be only the host with a little of the guest weren't counted."], "on HSE06": ["Our DFT code then relaxed the perfect cell and three of the defect's structures in HSE06, on the same lattice but without dispersion forces. The perfect cell's atoms moved by up to 0.03 Å, which gained 0.04 eV, and the defect's structures were given the same moves beforehand. The valence-band top and the gap of 0.84 eV are HSE06's by our DFT code for the crystal's own cell, whose atoms were relaxed likewise, but on a k-mesh and with its symmetry kept. That widened the gap by 0.03 eV.", "At each structure's end our DFT code searched for a lower electronic state, with the net spin free. The atoms were held in that search, so it can miss a state that is lower only once they have moved. For the states that count it found none more than 0.03 eV lower.", "With r²SCAN+rVV10, VASP also relaxed the states that are stable or nearly so in a larger supercell, of 95 atoms whose images lie 14.3 Å apart, and corrected them likewise. That changed their energies by +0.31 eV at +1 and +0.07 eV at −1. In that cell they and the perfect crystal were last relaxed with four k-points in place of one, which by itself changed their energies by up to 0.11 eV. HSE06 wasn't run in that cell, and its energies at those charges are given the same changes. Any other charge takes the change of the nearest one that was repeated.", "As the Fermi level rises through the gap, the defect's charge goes from 0 to −1. (0/−1) is shallow: no deeper state of its hole was found, and a hydrogen-like model with a calculated band mass of 0.32 free-electron masses binds it by under 0.01 eV. No positive state was found to be stable in the gap (though the crossing (+1/−1) lies only 0.06 eV inside the valence band).", "Counting from the valence-band top, the study from r²SCAN+rVV10's energies, in HSE06's gap of 0.81 eV on r²SCAN's structure, has (0/−1) shallow, under 0.01 eV from the valence-band top by a hydrogen-like model.", "At a charge of −1, it has 6 Se at 2.71 to 2.91 Å, where Bi had 6 Se at 2.84 to 3.07 Å.", "At a charge of +1 it can rearrange, but the best such structure that was found misses being stable by 0.13 eV where it comes nearest: it has 5 Se at 2.61 to 2.84 Å, where Bi had 6 Se at 2.84 to 3.07 Å (of which 1 Se is now 4.15 Å away), and lies 0.6 Å off the site, and 2 Se atoms have moved 0.6 to 0.8 Å off their sites, and two Se have formed a bond of 2.34 Å.", "In HSE06 some of the charge is in a band at a charge of 0, so that state is left out.", "The defect's own relaxation in HSE06 gained 0.05 eV at +1 and 0.01 eV at −1.", "These further numbers aren't settled. A state at a charge of 0 isn't counted, since some of the charge is in a band. If it is counted, then by HSE06's own states, at +1, 0 and −1, (0/−1) lies 0.31 eV inside the valence band. The energy of so spread a hole depends on the cell. At its one k-point, the perfect crystal's highest filled level lies 0.32 eV below the valence-band top, and the hole gains up to 0.09 eV by exchange with itself.", "A shallow level's depth isn't the hybrid's own, since the model takes the mass and permittivity that the study in r²SCAN used."], "on DD-RSH-CAM": ["Our DFT code then relaxed the perfect cell and three of the defect's structures in DD-RSH-CAM, on the same lattice but without dispersion forces. The perfect cell's atoms moved by up to 0.01 Å, which gained 0.01 eV, and the defect's structures were given the same moves beforehand. The valence-band top and the gap of 0.75 eV are DD-RSH-CAM's by our DFT code for the crystal's own cell, whose atoms were relaxed likewise, but on a k-mesh and with its symmetry kept. That widened the gap by 0.02 eV. DD-RSH-CAM's share of exact exchange falls from 100% at short range to 6% at long range, which is the inverse of the crystal's electronic permittivity, and is half way between at 0.4 Å.", "At each structure's end our DFT code searched for a lower electronic state, with the net spin free. The atoms were held in that search, so it can miss a state that is lower only once they have moved. For the states that count it found none more than 0.03 eV lower.", "With r²SCAN+rVV10, VASP also relaxed the states that are stable or nearly so in a larger supercell, of 95 atoms whose images lie 14.3 Å apart, and corrected them likewise. That changed their energies by +0.31 eV at +1 and +0.07 eV at −1. In that cell they and the perfect crystal were last relaxed with four k-points in place of one, which by itself changed their energies by up to 0.11 eV. DD-RSH-CAM wasn't run in that cell, and its energies at those charges are given the same changes. Any other charge takes the change of the nearest one that was repeated.", "As the Fermi level rises through the gap, the defect's charge goes from 0 to −1. (0/−1) is shallow: no deeper state of its hole was found, and a hydrogen-like model with a calculated band mass of 0.32 free-electron masses binds it by under 0.01 eV. No positive state was found to be stable in the gap (though the crossing (+1/−1) lies only 0.15 eV inside the valence band).", "Counting from the valence-band top, the study from r²SCAN+rVV10's energies, in HSE06's gap of 0.8 eV, has (0/−1) shallow, under 0.01 eV from the valence-band top by a hydrogen-like model.", "At a charge of −1, it has 6 Se at 2.71 to 2.91 Å, where Bi had 6 Se at 2.85 to 3.08 Å.", "At a charge of +1 it can rearrange, but the best such structure that was found misses being stable by 0.30 eV where it comes nearest: it has 5 Se at 2.61 to 2.84 Å, where Bi had 6 Se at 2.85 to 3.08 Å (of which 1 Se is now 4.14 Å away), and lies 0.6 Å off the site, and 2 Se atoms have moved 0.6 to 0.8 Å off their sites, and two Se have formed a bond of 2.35 Å.", "In DD-RSH-CAM some of the charge is in a band at a charge of 0, so that state is left out.", "The defect's own relaxation in DD-RSH-CAM gained 0.03 eV at +1 and 0.01 eV at −1.", "These further numbers aren't settled. A state at a charge of 0 isn't counted, since some of the charge is in a band. If it is counted, then by DD-RSH-CAM's own states, at +1, 0 and −1, (0/−1) lies 0.32 eV inside the valence band. The energy of so spread a hole depends on the cell. At its one k-point, the perfect crystal's highest filled level lies 0.35 eV below the valence-band top, and the hole gains up to 0.11 eV by exchange with itself.", "A shallow level's depth isn't the hybrid's own, since the model takes the mass and permittivity that the study in r²SCAN used."]}, "run_times": ["HSE06 single point, with a search for lower states, in our DFT code (50 atoms): 248 s on 8 vCPUs (Intel Xeon).", "HSE06 relaxation, with a search for lower states, in our DFT code, 4 runs (50 atoms): 290 to 958 s each on 8 vCPUs (AMD EPYC, Intel Xeon).", "HSE06 band edges of the host in our DFT code (5 atoms): 5 s on 16 vCPUs (AMD EPYC).", "HSE06 relaxation of the host's own cell in our DFT code (5 atoms): 45 s on 8 vCPUs (Intel Xeon).", "HSE06 band edges of the host in our DFT code (5 atoms): 14 s on 8 vCPUs (AMD EPYC).", "DD-RSH-CAM single point, with a search for lower states, in our DFT code (50 atoms): 246 s on 8 vCPUs (AMD EPYC).", "DD-RSH-CAM relaxation, with a search for lower states, in our DFT code, 4 runs (50 atoms): 438 to 1,482 s each on 8 vCPUs (Intel Xeon).", "DD-RSH-CAM band edges of the host in our DFT code, 2 runs (5 atoms): 8 to 17 s each on 16 vCPUs (AMD EPYC, Intel Xeon).", "DD-RSH-CAM relaxation of the host's own cell in our DFT code (5 atoms): 32 s on 8 vCPUs (AMD EPYC).", "HSE06 single point of a reference in our DFT code, 2 runs (2 atoms): 16 to 17 s each on 8 vCPUs (AMD EPYC).", "r²SCAN+rVV10 single point, with a search for lower states, in our DFT code, 2 runs (50 atoms): 123 to 140 s each on 8 vCPUs (Intel Xeon).", "r²SCAN+rVV10 single point of a reference in our DFT code, 2 runs (2 atoms): 5 to 14 s each on 8 vCPUs (Intel Xeon)."]}